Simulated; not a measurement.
{"formula": "MgAl2SnO6", "space_group": "R3", "property": "infrared spectrum", "method": {"name": "r²SCAN, from the harmonic vibrations at Γ and the Born charges", "program": "dft", "known_error": "In our tests of r²SCAN on 200 measured infrared and Raman lines of 41 crystals, half of the frequencies were within 1.6% and nine in ten within 7%, soft ones worst, but no intensity was compared with a measurement."}, "notes": ["By symmetry, the optical modes are 9A + 9E, seen in both Raman and infrared spectra.", "Only a few kinds of bond are examined in naming a mode's motion, so it may also stretch others.", "The lines are at their harmonic, transverse frequencies. Stability away from Γ wasn't calculated. Intensities are areas, averaged over directions and for a mole of the formula as it's written. A relative one has the largest as 100. Brackets give the direction of the field that is absorbed. Only the main shares of the kinetic energy are given.", "The values leave out spin–orbit coupling.", "The remaining notes are on the crystal's structure and ground state.", "The gap in r²SCAN is typically 20 to 30% too narrow, by our tests."], "structure": {"cell": {"a": 5.011, "c": 13.394}, "sites": [["Mg", "3a", 0, 0, 0], ["Al", "3a", 0, 0, 0.2129], ["Al", "3a", 0, 0, 0.7097], ["Sn", "3a", 0, 0, 0.5016], ["O", "9b", 0.049, 0.3479, 0.7794], ["O", "9b", 0.0532, 0.704, 0.279]], "relaxed_in": "r²SCAN", "starting_structure": "a calculated one from the Alexandria database"}, "values": {"infrared_active_lines": 18, "strongest_line_cm-1": 539, "its_intensity_km_per_mol": 1717, "total_intensity_km_per_mol": 7518, "highest_polar_longitudinal_frequency_cm-1": 794, "lines": [{"frequency_cm-1": 224, "symmetry": "A (∥ c)", "relative_intensity": 2, "raman_active": true, "kinetic_energy": "Sn 44%, Al 27%, Mg 17%"}, {"frequency_cm-1": 270, "symmetry": "E (⊥ c)", "relative_intensity": 6, "raman_active": true, "kinetic_energy": "Sn 44%, O 23%, Al 19%"}, {"frequency_cm-1": 304, "symmetry": "A (∥ c)", "relative_intensity": 40, "raman_active": true, "kinetic_energy": "Mg 52%, O 40%"}, {"frequency_cm-1": 319, "symmetry": "E (⊥ c)", "relative_intensity": 9, "raman_active": true, "kinetic_energy": "O 84%"}, {"frequency_cm-1": 352, "symmetry": "E (⊥ c)", "relative_intensity": 13, "raman_active": true, "kinetic_energy": "O 58%, Al 21%, Mg 20%"}, {"frequency_cm-1": 375, "symmetry": "A (∥ c)", "relative_intensity": 41, "raman_active": true, "kinetic_energy": "Al 61%, O 29%", "motion": "stretches Al–O"}, {"frequency_cm-1": 381, "symmetry": "E (⊥ c)", "relative_intensity": 17, "raman_active": true, "kinetic_energy": "Mg 44%, O 27%, Al 26%"}, {"frequency_cm-1": 425, "symmetry": "E (⊥ c)", "relative_intensity": 67, "raman_active": true, "kinetic_energy": "O 63%, Al 36%"}, {"frequency_cm-1": 454, "symmetry": "A (∥ c)", "relative_intensity": 3, "raman_active": true, "kinetic_energy": "O 83%, Al 16%"}, {"frequency_cm-1": 478, "symmetry": "A (∥ c)", "relative_intensity": 17, "raman_active": true, "kinetic_energy": "Al 55%, O 27%"}, {"frequency_cm-1": 485, "symmetry": "E (⊥ c)", "relative_intensity": 59, "raman_active": true, "kinetic_energy": "O 70%, Al 21%"}, {"frequency_cm-1": 534, "symmetry": "A (∥ c)", "relative_intensity": 37, "raman_active": true, "kinetic_energy": "O 89%", "motion": "stretches Al–O"}, {"frequency_cm-1": 539, "symmetry": "E (⊥ c)", "relative_intensity": 100, "raman_active": true, "kinetic_energy": "O 52%, Al 46%", "motion": "stretches Al–O"}, {"frequency_cm-1": 585, "symmetry": "E (⊥ c)", "relative_intensity": 19, "raman_active": true, "kinetic_energy": "O 94%"}, {"frequency_cm-1": 588, "symmetry": "A (∥ c)", "relative_intensity": 2, "raman_active": true, "kinetic_energy": "O 91%"}, {"frequency_cm-1": 657, "symmetry": "A (∥ c)", "relative_intensity": 2, "raman_active": true, "kinetic_energy": "O 99%"}, {"frequency_cm-1": 691, "symmetry": "E (⊥ c)", "relative_intensity": 4, "raman_active": true, "kinetic_energy": "O 97%", "motion": "stretches Al–O"}, {"frequency_cm-1": 712, "symmetry": "A (∥ c)", "relative_intensity": 0, "raman_active": true, "kinetic_energy": "O 97%", "motion": "stretches Al–O"}]}, "ground_state": {"method": "r²SCAN", "program": "dft", "energy_above_hull_meV_per_atom": 69, "magnetic_order": "none"}, "notes_on_the_results": {"notes": ["The Born charges, as means over directions and each element's atoms, are 2.15 for Mg, 3.03 for Al, 3.89 for Sn and −2.02 for O. A line's dipole needn't follow from the mean Born charges, since their principal values run from −2.46 to −1.58 for O."]}, "run_times": {"this_property": ["r²SCAN DFPT Γ-point phonons, permittivity and Born charges with their ground state (10 atoms, 98 k-points, further k-points of its own for the field's response): 27 s on 16 vCPUs (Intel Xeon)."]}}